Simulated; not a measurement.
{"formula": "La4Sn", "space_group": "Imma", "property": "Bader charges", "method": {"name": "r²SCAN, with Bader's analysis of the density", "program": "our DFT code", "known_error": "In our tests on over 100 crystals, our DFT code's and VASP's mean charges of an element differed by 0.01 e in the median, and by about 0.3 e at most, in perchlorates, where our DFT code's match a calculation with all the electrons."}, "notes": ["Sites are numbered by element in the order of the structure's list, and are given only where an element's atoms differ by 0.05 e or more.", "A Bader charge is not an oxidation state: in a salt it's usually smaller, and in an alloy it also counts how the atoms share the space.", "Our own script averages the atoms' charges, and gives any maximum of the density on a bond between two like atoms of a non-metal or metalloid to those atoms.", "Electrons between the atoms, as in an electride, count as an atom's unless the density has a maximum there.", "The values leave out spin–orbit coupling."], "structure": {"cell": {"a": 5.372, "b": 7.004, "c": 17.203}, "sites": [["La", "4a", 0, 0, 0], ["La", "4e", 0, 0.25, 0.4039], ["La", "8h", 0, 0.023, 0.7989], ["Sn", "4e", 0, 0.25, 0.6082]], "relaxed_in": "r²SCAN", "starting_structure": "a calculated one from the Alexandria database"}, "values": {"mean_charges_e": {"La": 0.43, "Sn": -1.73}, "charges_of_unlike_sites_e": {"La1": 0.43, "La2": 0.61, "La3": 0.34}, "mean_basin_volumes_Å3": {"La": 30.5, "Sn": 39.8}}, "ground_state": {"method": "r²SCAN", "program": "our DFT code", "energy_above_hull_meV_per_atom": 69, "magnetic_order": "none"}, "run_times": {"this_property": ["Our DFT code, r²SCAN single point with Bader charges (10 atoms, 320 k-points): 53 s on 4 vCPUs (Intel Xeon)."]}}